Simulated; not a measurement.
{"formula": "WMo2Te2Se2S2", "space_group": "P3m1", "property": "orbital make-up of the electronic states", "method": {"name": "r²SCAN+rVV10, with Löwdin's projections of the states", "program": "our DFT code", "known_error": "In our tests on 61 crystals, our DFT code and VASP agreed within 0.05 eV on a centre and 1 point on a share nine times in ten, but another choice of orbitals often changes a share by 10 to 60% of itself, and typically moves a centre by 0.1 eV, or by 0.3 for an early metal's d and 0.7 for a metal's p."}, "notes": ["Our DFT code projects the states on free atoms' orbitals, made orthogonal by Löwdin's method, and our own script averages over energy, so counts and shares are approximate.", "A shell's centre is the mean energy of the middle 80% of its filled states, over all its element's atoms, and its marks are the means around their 10% and 90% points. Its count includes its share of the bonds, so a formally empty shell has one too.", "Energies are from the Fermi level, and states are counted down to −17 eV. A shell may have gaps between its marks, so its centre is a mean and needn't be a level. Weight in a distant band can pull a mark far out, and the centre too.", "Densities of states are of both spins, and are converged to about 5%, except beside narrow peaks and in dips. Those at the Fermi level are averaged over about 0.1 eV, so beside a steep edge they take in its tail.", "The rest of the states lies in shells that aren't named, such as most elements' outer s, or in no orbital, as between the atoms. Most metals' empty p shells aren't projected on, so their neighbours' counts and shares take in part of that weight.", "These states are calculated without spin–orbit coupling, which would split Se 4p, Te 5p and W 5d."], "caution": "The crystal's structure or ground state is in some doubt; see the notes after the results.", "values": {"filled_shells": {"W 5d": {"electrons_per_atom": 4.8, "centre_eV": -4.37, "lower_mark_eV": null, "upper_mark_eV": -1.8}, "Mo 4d": {"electrons_per_atom": 5.4, "centre_eV": -2.97, "lower_mark_eV": -7.2, "upper_mark_eV": -0.9}, "Te 5s": {"electrons_per_atom": 1.8, "centre_eV": -11.54, "lower_mark_eV": -13.2, "upper_mark_eV": -6.2}, "Te 5p": {"electrons_per_atom": 4.0, "centre_eV": -3.45, "lower_mark_eV": -6.2, "upper_mark_eV": -0.9}, "Se 4p": {"electrons_per_atom": 4.2, "centre_eV": -3.95, "lower_mark_eV": -6.1, "upper_mark_eV": -1.9}, "S 3p": {"electrons_per_atom": 4.3, "centre_eV": -4.79, "lower_mark_eV": -7.1, "upper_mark_eV": -2.6}}, "states_at_the_fermi_level_per_eV_per_atom": 0.035, "mean_states_per_eV_per_atom_in_ranges_from_the_fermi_level": {"−1.5 to 0 eV": 0.36, "−0.3 to 0 eV": 0.11, "0 to 0.3 eV": 0.026, "0 to 1.5 eV": 0.51}, "shares_at_the_fermi_level_percent": {"Te 5p": 62, "W 5d": 23, "Mo 4d": 9, "S 3p": 1, "the rest": 5}, "states_at_the_fermi_level_per_eV_per_atom_of_its_element": {"W 5d": 0.073, "Mo 4d": 0.014, "Te 5s": 0.0, "Te 5p": 0.097, "Se 4p": 0.0, "S 3p": 0.002}}, "structure": {"cell": {"a": 3.324, "c": 20.596}, "sites": [["W", "1a", 0, 0, 0], ["Mo", "1b", "1/3", "2/3", 0.3074], ["Mo", "1b", "1/3", "2/3", 0.6738], ["Te", "1a", 0, 0, 0.5825], ["Te", "1a", 0, 0, 0.7652], ["Se", "1a", 0, 0, 0.2272], ["Se", "1a", 0, 0, 0.3876], ["S", "1b", "1/3", "2/3", 0.0735], ["S", "1b", "1/3", "2/3", 0.9265]], "relaxed_in": "r²SCAN+rVV10", "starting_structure": "a calculated one from the Alexandria database"}, "ground_state": {"method": "r²SCAN+rVV10", "program": "our DFT code", "energy_above_hull_meV_per_atom": 70, "magnetic_order": "none"}, "notes_on_the_results": {"notes": ["Part of W 5d lies far down, among the s bands, which pull its lower mark down to −9.7 eV, so that isn't given as a value.", "Within 1.5 eV of the Fermi level the density of states, per eV and atom and averaged over about 0.1 eV, is highest (1.53) at the upper end of that range. Within 1.5 eV of the Fermi level it is lowest (0.023) at +0.05 eV.", "The remaining notes are on the crystal's structure and ground state.", "The ground state's bands, in r²SCAN+rVV10, touch or overlap only slightly, and that functional can close a real gap."]}, "run_times": {"this_property": ["Our DFT code, r²SCAN+rVV10 single point with density of states (9 atoms, 432 k-points, 2,116-point k-mesh for the density of states): 38 s on 16 vCPUs (AMD EPYC)."]}}